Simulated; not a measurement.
{"formula": "Mg2Cd2TeSe3", "space_group": "C2", "property": "band gap under pressure", "method": {"name": "r²SCAN+rVV10, from cells of slightly less and more volume with the shape and atoms relaxed, at 0 K", "program": "dft", "known_error": "In our tests of r²SCAN on nine mostly stiff crystals without moments, the gap's dE/d ln V was on average 1.0 eV from the measured one and its dE/dP 7 meV per GPa, though a soft crystal's error per GPa can be many times that."}, "notes": ["The slopes leave out spin–orbit coupling, which can change them.", "The remaining notes are on the crystal's structure and ground state.", "The gap in r²SCAN+rVV10 is typically 20 to 30% too narrow, by our tests.", "With spin–orbit coupling a gap in r²SCAN+rVV10 is usually too narrow, so it needn't be nearer the real one than the gap without."], "structure": {"cell": {"a": 13.672, "b": 6.128, "c": 6.129, "beta": 116.44}, "sites": [["Mg", "4c", 0.132, 0, 0.3975], ["Cd", "4c", 0.128, 0.4753, 0.8691], ["Te", "2a", 0, 0.7496, 0], ["Se", "2b", 0, 0.2245, 0.5], ["Se", "4c", 0.25, 0.2359, 0.2595]], "relaxed_in": "r²SCAN+rVV10", "starting_structure": "a calculated one from the Open Quantum Materials Database"}, "values": {"gap_slope_with_pressure_meV_per_GPa": 62.0, "gap_slope_with_log_volume_eV": -3.02, "least_direct_gap_slope_with_log_volume_eV": -3.02, "hydrostatic_bulk_modulus_GPa": 48.8}, "ground_state": {"method": "r²SCAN+rVV10", "program": "dft", "energy_above_hull_meV_per_atom": 49, "band_gap_eV": 1.97, "band_gap_with_spin_orbit_eV": 1.82, "magnetic_order": "none"}, "notes_on_the_results": {"notes": ["With 2% less and more volume (steps of 0.02 in ln V), and the shape and atoms relaxed, the pressure changes by +1.02 and −0.93 GPa, which is a bulk modulus of 48.8 GPa. Each 1% of volume changes a by 0.33%, b by 0.33% and c by 0.34%, and the angles too.", "The r²SCAN+rVV10 gap changes by +60 meV when squeezed and by −61 meV when stretched, so dE/d ln V is −3.02 eV and dE/dP is 62.0 meV per GPa.", "The gap stays direct, so the least direct gap has nearly the same slope."]}, "run_times": {"this_property": ["r²SCAN+rVV10 relaxation in a fixed cell, 7 runs (8 atoms, 200 k-points): from 19 s to 31 s (both of those: 3 steps) on 16 vCPUs, summing to 2.8 min.", "r²SCAN+rVV10 single point with band energies, 3 runs (8 atoms, bands at 58 k-points): from 20 s (50 k-points) to 21 s (36 k-points) on 4 vCPUs (AMD EPYC), summing to 62 s.", "Together these used 49 vCPU-minutes."]}}